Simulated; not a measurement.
{"material": "Re(0001) on ZnTiO₃(0001) (ilmenite structure)", "family": "metal films on oxides and halides", "design": {"metal": "Re(0001)", "substrate": "ZnTiO3(0001)"}, "interface": "Re(0001) on ZnTiO₃(0001) (ilmenite structure)", "metal_structure": "hcp", "model": "A clean film on a clean face, at 0 K. It is strained to a common cell with at least six of its atoms to a layer, and never to a smaller one or a multiple of that, even where the two lattices match, so it usually meets the face at many different sites. The work of adhesion is the work to part them, or twice the metal's surface energy if that is less. The contact angle follows from it by the Young–Dupré equation.", "method": "r²SCAN+rVV10 with PAW at 450 eV, in the DFT code. The learned potential PET-MAD searched for the face's reconstruction and the film's placing, and DFT relaxed the lowest that it found, with the ceramic's lower half held and the film's outer layers rigid. There is no dipole correction. Each material's crystal and surface energy, and an insulator's band edges, were calculated once beforehand, and aren't among this design's timed runs.", "check_against_measurements": {"summary": "The work of adhesion was compared with published wetting, mostly read at second hand (Harding 1970, Ogino 1973, Li 1992, Gladkikh 2015, and others). Nearly all is of liquid drops, whose works were divided by 0.78, the median ratio of the liquids' measured tensions to the calculated surface energies. On 46 pairs, changes were 0.73 J/m² off, against 0.84 for predicting none, but changes of substrate alone were no better than predicting none, and Fe, Co and Ni on silica came out about 1 J/m² too low. So the least change is supported only for a change of metal. A single contact angle, fitted to all pairs, does better, at 0.60. Pairs that reacted in the laboratory were left out, though some are allowed here, such as Ti on MgO. The angle was not scored, and the height and the barrier are unchecked. Three pairs that were found later, on Y₂O₃ and BaTiO₃, were missed by 0.4 to 0.6 J/m², and leave those figures nearly as they are. Only 16 of the listed crystals were compared, so the rest are unchecked, as are films of Sb, Bi and compounds.", "properties": {"work of adhesion": {"bar": "missed, with an error in a change of 0.73 J/m² where at most 0.45 was allowed, and 73% of signs right where 80% were needed", "least_change_taken_as_resolved": "0.8 J/m²"}}, "failed": {"a work of adhesion's change between two substrates": "an error in a change of 0.68 J/m², against a bar of 0.45 and 0.60 for predicting no change"}}, "warnings": ["There is no Hubbard U, and no spin unless the metal is a magnet, so electrons that pass to the oxide's cations are poorly described."], "work_of_adhesion_J_per_m2": 1.34, "work_to_part_J_per_m2": 1.34, "work_to_part_before_sides_relax_J_per_m2": 1.71, "work_to_part_by_PET_MAD_J_per_m2": 1.04, "given_back_as_sides_relax_J_per_m2": {"film": 0.11, "ceramic": 0.26}, "contact_angle_degrees": 126, "metal_surface_energy_J_per_m2": 3.21, "ceramic_surface_energy_mean_of_both_faces_J_per_m2": 0.95, "first_layer_above_highest_ceramic_atom_angstrom": 2.11, "first_layer_to_nearest_ceramic_atom": {"Re–Zn": {"least_angstrom": 2.52, "mean_angstrom": 2.84, "film_atoms": 13, "film_atoms_near_the_least": 6, "near_means_within_angstrom": 0.35}, "Re–O": {"least_angstrom": 2.44, "mean_angstrom": 2.9, "film_atoms": 13, "film_atoms_near_the_least": 3, "near_means_within_angstrom": 0.35}, "Re–Ti": {"least_angstrom": 3.71, "mean_angstrom": 3.99, "film_atoms": 13, "film_atoms_near_the_least": 6, "near_means_within_angstrom": 0.35}}, "in_the_top_angstrom_of_a_cell_of_the_bare_face": "1 Zn and 3 O", "area_angstrom2": 88.7, "film_principal_strains": [0.0197, 0.0197], "angle_as_laid_between_film_shortest_in_plane_bond_and_face_shortest_repeat_degrees": 13.9, "k_mesh": [3, 3, 1], "electron_barrier_with_HSE06_edges_eV": 1.82, "ceramic_HSE06_gap_on_its_mesh_eV": 4.86, "barrier_range_over_the_middle_atoms_eV": 0.21, "barrier_definition": "The bulk's HSE06 conduction edge, lined up on the electrostatic potential at the slab's middle atoms, less the slab's r²SCAN+rVV10 Fermi level. The range is the span of those atoms' line-ups. That span is between single sites of a thin, relaxed slab, and isn't the mean's error. In 173 test designs the innermost atoms alone moved the mean by at most about 0.25 eV.", "bulk_HSE06_and_r2SCAN_edges_seconds_on_16_CPUs": 42, "crystals": ["ZnTiO₃ is indexed in R-3, with a = 5.060 Å, c = 13.821 Å, as DFT relaxed it. It started from the Materials Project's entry mp-14142, which PET-MAD relaxed first."], "structure_relaxed_by_PET_MAD": {"cell_angstrom": [[10.119, 0.0, 0.0], [-5.06, 8.764, 0.0], [0.0, 0.0, 27.321]], "elements": ["Zn", "Zn", "Zn", "Zn", "O", "O", "O", "O", "O", "O", "O", "O", "O", "O", "O", "O", "Ti", "Ti", "Ti", "Ti", "Ti", "Ti", "Ti", "Ti", "O", "O", "O", "O", "O", "O", "O", "O", "O", "O", "O", "O", "Zn", "Zn", "Zn", "Zn", "Zn", "Zn", "Zn", "Zn", "O", "O", "O", "O", "O", "O", "O", "O", "O", "O", "O", "O", "Ti", "Ti", "Ti", "Ti", "Ti", "Ti", "Ti", "Ti", "O", "O", "O", "O", "O", "O", "O", "O", "O", "O", "O", "O", "Zn", "Zn", "Zn", "Zn", "Re", "Re", "Re", "Re", "Re", "Re", "Re", "Re", "Re", "Re", "Re", "Re", "Re", "Re", "Re", "Re", "Re", "Re", "Re", "Re", "Re", "Re", "Re", "Re", "Re", "Re", "Re", "Re", "Re", "Re", "Re", "Re", "Re", "Re", "Re", "Re", "Re", "Re", "Re", "Re", "Re", "Re", "Re", "Re", "Re", "Re", "Re", "Re", "Re", "Re", "Re", "Re"], "positions_angstrom": [[0.001, 0.003, 5.5], [-2.529, 4.385, 5.5], [5.06, 0.003, 5.5], [2.53, 4.385, 5.5], [0.886, 1.63, 5.746], [-1.644, 6.012, 5.746], [5.946, 1.63, 5.746], [3.416, 6.012, 5.746], [0.681, 4.337, 5.747], [-1.849, 8.719, 5.747], [5.741, 4.337, 5.747], [3.211, 8.719, 5.747], [-1.561, 2.807, 5.749], [-4.091, 7.189, 5.749], [3.498, 2.807, 5.749], [0.969, 7.189, 5.749], [2.531, 1.464, 6.578], [0.001, 5.846, 6.578], [7.59, 1.464, 6.578], [5.06, 5.846, 6.578], [-0.0, 2.924, 7.065], [-2.53, 7.306, 7.065], [5.059, 2.924, 7.065], [2.53, 7.306, 7.065], [1.673, 2.784, 7.934], [-0.857, 7.166, 7.934], [6.732, 2.784, 7.934], [4.202, 7.166, 7.934], [4.108, 1.545, 7.933], [1.578, 5.926, 7.933], [9.168, 1.545, 7.933], [6.638, 5.926, 7.933], [1.817, 0.059, 7.935], [-0.713, 4.441, 7.935], [6.876, 0.059, 7.935], [4.347, 4.441, 7.935], [0.0, 0.0, 8.788], [-2.53, 4.382, 8.788], [5.06, 0.0, 8.788], [2.53, 4.382, 8.788], [2.522, 1.447, 9.485], [-0.002, 5.835, 9.49], [7.597, 1.452, 9.485], [5.053, 5.845, 9.485], [-1.627, 2.99, 10.425], [-4.241, 7.429, 10.476], [3.38, 3.081, 10.321], [0.864, 7.433, 10.404], [0.729, 1.357, 10.474], [-1.822, 5.78, 10.404], [5.748, 1.372, 10.324], [3.265, 5.841, 10.423], [0.948, 4.28, 10.405], [-1.652, 8.658, 10.426], [6.042, 4.28, 10.324], [3.501, 8.7, 10.477], [0.026, 2.919, 11.315], [-2.538, 7.261, 11.315], [5.055, 2.913, 11.188], [2.501, 7.312, 11.316], [5.054, 8.748, 11.744], [7.572, 4.369, 11.679], [0.004, 8.764, 11.679], [2.529, 4.356, 11.679], [-0.877, 4.202, 12.562], [-3.488, 8.41, 12.791], [4.183, 4.202, 12.49], [1.628, 8.717, 12.588], [1.685, 2.968, 12.584], [-0.97, 7.399, 12.56], [6.615, 3.016, 12.49], [3.978, 7.55, 12.789], [-0.5, 1.516, 12.791], [-3.319, 5.795, 12.591], [4.37, 1.506, 12.491], [1.84, 5.883, 12.565], [2.588, 1.269, 13.108], [-0.006, 5.827, 13.168], [7.705, 1.591, 13.112], [4.874, 5.861, 13.107], [-1.153, 16.354, 15.128], [0.945, 14.356, 15.336], [1.566, 17.09, 15.125], [1.851, 9.49, 15.333], [2.683, 12.312, 15.264], [3.507, 15.103, 15.301], [9.326, 9.01, 15.261], [4.631, 10.314, 15.126], [5.376, 12.986, 15.298], [6.274, 15.664, 15.299], [7.308, 11.138, 15.336], [-1.911, 13.67, 15.262], [-0.01, 11.663, 15.303], [-0.767, 14.819, 17.309], [1.165, 12.77, 17.389], [1.947, 15.541, 17.395], [-2.679, 16.795, 17.392], [3.113, 10.743, 17.308], [3.871, 13.463, 17.361], [4.681, 16.168, 17.362], [5.056, 8.74, 17.228], [5.781, 11.41, 17.392], [6.618, 14.112, 17.359], [7.762, 9.42, 17.31], [8.571, 12.117, 17.39], [0.373, 10.093, 17.387], [-1.17, 16.38, 19.596], [0.776, 14.358, 19.596], [1.554, 17.054, 19.596], [1.944, 9.639, 19.596], [2.722, 12.335, 19.596], [3.5, 15.032, 19.596], [9.338, 8.965, 19.596], [4.668, 10.313, 19.596], [5.446, 13.01, 19.596], [6.225, 15.706, 19.596], [7.392, 10.987, 19.596], [-1.948, 13.684, 19.596], [-0.002, 11.661, 19.596], [-0.781, 14.807, 21.821], [1.165, 12.785, 21.821], [1.944, 15.481, 21.821], [-2.727, 16.83, 21.821], [3.111, 10.762, 21.821], [3.89, 13.459, 21.821], [4.668, 16.156, 21.821], [5.057, 8.74, 21.821], [5.836, 11.437, 21.821], [6.614, 14.133, 21.821], [7.782, 9.414, 21.821], [8.56, 12.111, 21.821], [0.387, 10.088, 21.821]]}, "structure_relaxed_by_DFT": {"cell_angstrom": [[10.119, 0.0, 0.0], [-5.06, 8.764, 0.0], [0.0, 0.0, 27.321]], "elements": ["Zn", "Zn", "Zn", "Zn", "O", "O", "O", "O", "O", "O", "O", "O", "O", "O", "O", "O", "Ti", "Ti", "Ti", "Ti", "Ti", "Ti", "Ti", "Ti", "O", "O", "O", "O", "O", "O", "O", "O", "O", "O", "O", "O", "Zn", "Zn", "Zn", "Zn", "Zn", "Zn", "Zn", "Zn", "O", "O", "O", "O", "O", "O", "O", "O", "O", "O", "O", "O", "Ti", "Ti", "Ti", "Ti", "Ti", "Ti", "Ti", "Ti", "O", "O", "O", "O", "O", "O", "O", "O", "O", "O", "O", "O", "Zn", "Zn", "Zn", "Zn", "Re", "Re", "Re", "Re", "Re", "Re", "Re", "Re", "Re", "Re", "Re", "Re", "Re", "Re", "Re", "Re", "Re", "Re", "Re", "Re", "Re", "Re", "Re", "Re", "Re", "Re", "Re", "Re", "Re", "Re", "Re", "Re", "Re", "Re", "Re", "Re", "Re", "Re", "Re", "Re", "Re", "Re", "Re", "Re", "Re", "Re", "Re", "Re", "Re", "Re", "Re", "Re"], "positions_angstrom": [[0.001, 0.003, 5.5], [-2.529, 4.385, 5.5], [5.06, 0.003, 5.5], [2.53, 4.385, 5.5], [0.886, 1.63, 5.746], [-1.644, 6.012, 5.746], [5.946, 1.63, 5.746], [3.416, 6.012, 5.746], [0.681, 4.337, 5.747], [-1.849, 8.719, 5.747], [5.741, 4.337, 5.747], [3.211, 8.719, 5.747], [-1.561, 2.807, 5.749], [-4.091, 7.189, 5.749], [3.498, 2.807, 5.749], [0.969, 7.189, 5.749], [2.531, 1.464, 6.578], [0.001, 5.846, 6.578], [7.59, 1.464, 6.578], [5.06, 5.846, 6.578], [-0.0, 2.924, 7.065], [-2.53, 7.306, 7.065], [5.059, 2.924, 7.065], [2.53, 7.306, 7.065], [1.673, 2.784, 7.934], [-0.857, 7.166, 7.934], [6.732, 2.784, 7.934], [4.202, 7.166, 7.934], [4.108, 1.545, 7.933], [1.578, 5.926, 7.933], [9.168, 1.545, 7.933], [6.638, 5.926, 7.933], [1.817, 0.059, 7.935], [-0.713, 4.441, 7.935], [6.876, 0.059, 7.935], [4.347, 4.441, 7.935], [0.0, 0.0, 8.788], [-2.53, 4.382, 8.788], [5.06, 0.0, 8.788], [2.53, 4.382, 8.788], [2.521, 1.459, 9.506], [-0.0, 5.84, 9.514], [7.59, 1.45, 9.507], [5.063, 5.845, 9.507], [-1.631, 3.009, 10.385], [-4.236, 7.444, 10.436], [3.386, 3.092, 10.306], [0.864, 7.455, 10.368], [0.724, 1.366, 10.436], [-1.831, 5.78, 10.368], [5.744, 1.383, 10.307], [3.262, 5.841, 10.387], [0.965, 4.281, 10.368], [-1.637, 8.666, 10.388], [6.044, 4.279, 10.307], [3.506, 8.702, 10.438], [0.022, 2.929, 11.284], [-2.531, 7.271, 11.284], [5.058, 2.918, 11.194], [2.504, 7.312, 11.285], [5.057, 8.758, 11.727], [7.579, 4.376, 11.665], [0.004, 8.768, 11.666], [2.532, 4.368, 11.666], [-0.868, 4.214, 12.505], [-3.476, 8.433, 12.725], [4.188, 4.221, 12.467], [1.629, 8.71, 12.557], [1.669, 2.987, 12.553], [-0.971, 7.4, 12.505], [6.622, 3.016, 12.466], [3.985, 7.543, 12.724], [-0.517, 1.528, 12.724], [-3.302, 5.814, 12.553], [4.363, 1.515, 12.466], [1.833, 5.898, 12.505], [2.566, 1.299, 13.069], [-0.004, 5.836, 13.16], [7.702, 1.566, 13.075], [4.909, 5.882, 13.072], [-1.152, 16.363, 15.161], [0.919, 14.359, 15.34], [1.565, 17.088, 15.16], [1.867, 9.518, 15.336], [2.684, 12.328, 15.284], [3.504, 15.071, 15.296], [9.344, 9.004, 15.283], [4.639, 10.315, 15.161], [5.411, 13.002, 15.294], [6.253, 15.686, 15.295], [7.323, 11.119, 15.34], [-1.919, 13.664, 15.284], [-0.004, 11.665, 15.286], [-0.774, 14.815, 17.312], [1.168, 12.771, 17.369], [1.937, 15.53, 17.361], [-2.686, 16.817, 17.36], [3.11, 10.757, 17.31], [3.884, 13.469, 17.339], [4.676, 16.16, 17.34], [5.057, 8.744, 17.247], [5.799, 11.414, 17.361], [6.61, 14.129, 17.339], [7.774, 9.423, 17.311], [8.572, 12.127, 17.369], [0.369, 10.097, 17.368], [-1.171, 16.383, 19.602], [0.775, 14.361, 19.602], [1.553, 17.058, 19.602], [1.942, 9.642, 19.602], [2.721, 12.339, 19.602], [3.499, 15.035, 19.602], [9.337, 8.968, 19.602], [4.667, 10.316, 19.602], [5.445, 13.013, 19.602], [6.224, 15.709, 19.602], [7.391, 10.99, 19.602], [-1.95, 13.687, 19.602], [-0.004, 11.665, 19.602], [-0.782, 14.81, 21.826], [1.164, 12.788, 21.826], [1.942, 15.485, 21.826], [-2.728, 16.833, 21.826], [3.11, 10.766, 21.826], [3.888, 13.462, 21.826], [4.667, 16.159, 21.826], [5.056, 8.744, 21.826], [5.835, 11.44, 21.826], [6.613, 14.136, 21.826], [7.781, 9.418, 21.826], [8.559, 12.114, 21.826], [0.386, 10.092, 21.826]]}, "notes_on_the_results": {"warnings": ["The ceramic's top, from which the height is taken, is at its highest Zn, and 0.38 Å above the bare face's. Of the atoms in its outer 1 Å, 4 of 4 Zn have risen by 0.29 to 0.38 Å and 3 of 12 O have risen by 0.18 Å. The rest have kept their heights within 0.1 Å."]}, "run_times": ["search of a film's placings with PET-MAD (132 atoms): 154 s on 16 vCPUs (AMD EPYC).", "r²SCAN+rVV10 relaxation of a slab, 5 runs (52 to 132 atoms): 52 to 789 s each on 16 vCPUs (AMD EPYC, Intel Xeon).", "r²SCAN+rVV10 levels of a slab (132 atoms): 85 s on 16 vCPUs (AMD EPYC)."]}